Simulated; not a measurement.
{"title": "A matched pair for the selective deposition of HfO₂: Hf(NMe₂)₄, with OctSH as the inhibitor, on W(110) and on HfO₂", "precursor": "Hf(NMe₂)₄ [tetrakis(dimethylamido)hafnium]", "inhibitor": "OctSH [1-octanethiol]", "co-reactant": "H₂O [water]", "series": ["Selective deposition: Hf(NMe₂)₄ [tetrakis(dimethylamido)hafnium], after each inhibitor, on two surfaces. The first is bare W(110), and the second is amorphous HfO₂ with 6.7 OH per nm²"], "method": "Plane-wave PAW DFT, on periodic slabs. Learned potentials quenched any glass and proposed the poses and paths, and r²SCAN+rVV10 refined the lowest, so it gives the structures, bond lengths and charges. The other functionals' energies are single points on those structures, with hybrids only where the slab has a gap. A lower pose or path may exist, and only a few sorts of first reaction were searched. On a layer those were up to three sorts at what is left of the surface, and one attack on the inhibitor.", "known_errors": "Such calculations failed our test of whether they predict a measured selectivity. A kinetic rule, which we fixed beforehand, turned their energies into a call of growth on one surface, on the other, or with no selectivity. It was right for 22 of 50 published cases (44%), where always saying “no selectivity” is right for 25. Of the 25 selective cases it got 6 and had 3 backwards, and it called 9 of the other 25 selective. Where all the functionals agreed it was right for 19 of 38. On 24 further cases it got 11, as does that same guess. This tests the slabs, the energies and that rule together, and says nothing of any one energy's accuracy. The simpler comparisons of rates that are given here weren't tested themselves, and neither they nor the methods' agreement should be read as a forecast of whether or where a film grows. Each surface is one small, ideal patch, which is taken to stay as it is. A rate is that of the most reactive site that was found, however scarce, so a face with few such sites can seem as reactive as one with many. Steps, grain boundaries, dirt, later reactions, the precursor's decomposition in the gas and the growth of nuclei are left out, so a ratio of first steps' rates isn't a film's selectivity. This method's transition states missed our check against measurements: r²SCAN+rVV10 put 18 of 19, mostly of small molecules on silicon and metals, lower against the gas than experiments do, and was off by 0.38 eV on average (76% of their mean size, or 3.7 decades in a rate at 250 °C), and rev-vdW-DF2 by 0.30 eV (59%). A second check judged r²SCAN+rVV10's mean errors by pass marks that we fixed beforehand. Its measurements are mostly of small molecules, and its desorptions mostly of weakly bound ones, near 200 K. The 55 free-energy barriers to desorption from metals were 22% off, mostly too high, which passes, but is no better than guessing one value for all (rev-vdW-DF2 was 30% off, mostly too low, and misses). Without Au and Ag r²SCAN+rVV10's error is 32%, which would miss. The 31 on bare oxides and graphite were 18% off, which passes (rev-vdW-DF2 was 29% off, and misses). The 20 prefactors of desorption were 1.5 decades off, mostly too high, which only just passes, but is no better than guessing one value for all. The 16 free-energy barriers to a first reaction on metals were 26% off, mostly too low, which misses (rev-vdW-DF2 was 26% off, mostly too low, and misses). The 14 free-energy barriers to a layer's decomposition on metals were 51% off, mostly too high, which misses, and is no better than guessing one value for all (rev-vdW-DF2 was 50% off, and misses). The worst was four times too high, in a perfect layer that left its fragments no free site, and 3 more layers gave no value. The 10 chances that a precursor reacts at a collision were 4.2 decades off, too high in 8, which misses, and is no better than guessing one value for all (rev-vdW-DF2 was 4.0 decades off, too high in 8, and misses). About half of those references are our estimates from the dose that saturates a face, whereas the calculation is for its best site. The 12 chances that H₂ or CH₄ reacts at a collision with a metal were 1.6 decades off, too high in 12, which passes (rev-vdW-DF2 was 1.0 decades off, too high in 10, and passes). The 43 full layers' densities were 27% off, which misses. On metals the outcome was right for 42 of 43 molecules that react on heating, and 18 of 27 that leave whole, which misses. Another 5 of its slowest cases hadn't ended. No rate was checked for a precursor of Mo, Ru or Hf, on a native oxide, or for any precursor on a layer.", "definitions": "Energies are electronic ones, in eV, with no zero-point term. A binding energy, a top and a reaction energy count from the surface and the molecule apart, and are negative where they lie lower. A reaction's top is its highest saddle, or what stands in for one, and its products may lie higher still. Its barrier is that top above the whole molecule's bound state, as it's given. No barrier was searched between that state and the gas or a path's start, so the desorption barrier is taken as the binding's size. A reaction's values are those of the site where its path was followed, and its product may lie lower at another. A table of the fastest reaction's rates takes each method's own fastest at each temperature. But on a layer each reaction's way in from the gas was followed too, and gives the top where it's the harder step. A layer's loss counts from the intact layer, with any co-reactant apart. It's that of one of the better-held molecules, so a weaker one may go sooner, and the last ones later. A method that has no value for it is given r²SCAN+rVV10's in the fates. Those and the uptakes are a freshly dosed layer's, before any co-reactant. A star marks what is bound to the surface, and ·H a molecule or ligand that has taken up a hydrogen.", "rates": {"about": "Rates are by transition-state theory, from each named method's energies on r²SCAN+rVV10's structures, with a value for each temperature. The spread is the range of the methods' logarithms. rev-vdW-DF2 and optB88-vdW are close kin, so their agreement shows little. Gases are ideal, with their translation, rigid rotation, symmetry number and spin. Calculated vibrations are r²SCAN+rVV10's harmonic ones, of the whole molecule and of the surface's light atoms that it engages. A small imaginary one counts as real, and any under 50 cm⁻¹ is raised to that. Estimated vibrations come from a rule of ours, which turns a gas's rigid motions into soft vibrations and is fitted to calculated ones, so their prefactors are only typical ones. On 919 calculated states, most of them outside that fit, it misses the free energy's thermal part by 12% on average (about 13-fold in a rate at 280 °C), and by far more with bulky ligands, so it's shifted to match a like calculated state where there is one. For a bulky precursor that is bonded or reacting on an insulator's layer, that shift instead comes from fits of ours to how tightly its structure is held, made on about 4,000 calculated states. With each face left out in turn, they miss those states' thermal part by 5% on average (about threefold in a rate at 250 °C). They're less sure in the most crowded states, and at a top that is no saddle. On a conductor's layer the same fits are used, and are less sure, since they were made on insulators. They're corrected there by half of their mean miss on the clean face, for that precursor or else for others. Every site is taken to cover 0.2 nm², to match the calculated one, to ignore its neighbours and to trap each molecule that strikes it while it's empty. Desorption follows from that by detailed balance. “At once” marks a constant over kT/h, about 10¹³ s⁻¹, where this theory fails and no spread is given. A reaction's rate is how fast an unreacted site is converted for good, if that were its only reaction. A product can fall back until its by-product leaves, or until a further step uses it up, which is assumed to take a second. Only the time that a site spends unreacted is counted, so a rate can exceed that step's. A layer's group that leaves as a molecule counts as lost only once it's in the gas. An H atom that splits off an arriving molecule on a metal is assumed not to return. The rate includes the wait for a molecule, so it can't exceed the collisions, and methods that all reach that limit may still differ on the barrier. Tunnelling, other conformers and a weakly bound molecule's free gliding are left out, so the spread isn't the whole error. These are single steps on an ideal face, and not rates of growth.", "celsius": [150, 250, 350], "pressures_Pa": {"precursor": 10, "inhibitor": 100, "co-reactant": 100}}, "surfaces": {"W(110)": {"is": "bare W(110)", "work_function_eV": {"r²SCAN+rVV10": 4.99}}, "HfO₂": {"is": "amorphous HfO₂ with 6.7 OH per nm²", "note": "This is one patch of 1.2 nm² of one glass, whose sites differ from each other and from other patches'.", "slab's_band_edges_from_the_vacuum_eV": {"r²SCAN+rVV10": {"highest_filled": -5.69}, "HSE06-D3(BJ)": {"highest_filled": -6.39, "lowest_empty": -1.07}}}}, "precursor_on_the_clean_surfaces": {"W(110)": {"cell": "1.13 nm², 64 atoms before the gas, 3×3 k-points and 510 eV", "whole_molecule": {"held_by": "3 bonds between its Hf and the face's W and 3 bonds between its N and the face's W", "shortest_distances_Å": {"its Hf to the face's W": 2.97, "its N to the face's W": 2.3}, "its_most_stretched_bond": "Hf–N, by 7%", "bader_charge_of_the_bound_molecule_e": -0.37, "binding_energy_eV": {"r²SCAN+rVV10": -4.02, "rev-vdW-DF2": -3.41, "optB88-vdW": -3.36, "spread": "0.66 eV (16%)"}, "vibrations": "calculated", "desorption": {"log10_rate_constant_per_second": {"r²SCAN+rVV10": [-23.7, -14.6, -8.5], "rev-vdW-DF2": [-16.6, -8.8], "optB88-vdW": [-15.9, -8.3, -3.2]}}}, "fastest_reaction_by_r²SCAN+rVV10_at_250_C": {"equation": "Hf(NMe₂)₄ → C₈H₂₃HfN₄* + H*, by C–H scission", "sort": "scission of one of its C–H bonds", "lengths_at_its_top_Å": {"C–H, parting": 1.48}, "bader_charge_of_the_gas's_atoms_at_its_end_e": -1.24, "reaction_energy_eV": {"r²SCAN+rVV10": -4.89, "rev-vdW-DF2": -4.13, "optB88-vdW": -3.96, "spread": "0.93 eV (19%)"}, "vibrations": "calculated"}, "other_reactions": [{"equation": "Hf(NMe₂)₄ → Hf(NMe₂)₃* + NMe₂*", "doubts": ["Some of these results are doubtful; see the notes after them."], "r²SCAN+rVV10": {"reaction_energy_eV": -4.24}, "notes_on_the_results": {"doubts": ["At 250 °C its product mostly falls back.", "One of its bonds parts where no saddle was located, so its saddle is that of another stage."]}}]}, "HfO₂": {"cell": "1.19 nm², 105 atoms before the gas, 1×1 k-points and 540 eV", "doubts": ["Some of these results are doubtful; see the notes after them."], "whole_molecule": {"held_by": "1 bond between its Hf and the face's O, 1 bond between its N and the face's Hf and 1 hydrogen bond between its N and the face's H", "shortest_distances_Å": {"its Hf to the face's O": 2.13, "its N to the face's Hf": 2.33, "its N to the face's H": 1.88}, "its_most_stretched_bond": "Hf–N, by 11%", "bader_charge_of_the_bound_molecule_e": 0.07, "binding_energy_eV": {"r²SCAN+rVV10": -2.19, "rev-vdW-DF2": -1.83, "optB88-vdW": -2.14, "HSE06-D3(BJ)": -2.18, "ωB97M-V": -2.24, "spread": "0.41 eV (19%)"}, "vibrations": "calculated", "desorption": {"log10_rate_constant_per_second": {"r²SCAN+rVV10": [-2.5, 2.2, 5.5], "rev-vdW-DF2": [1.7, 5.7, 8.3], "optB88-vdW": [-1.9, 2.7, 5.9], "HSE06-D3(BJ)": [-2.4, 2.3, 5.5], "ωB97M-V": [-3.2, 1.7, 5.0], "spread": [4.9, 4.0, 3.3]}}}, "fastest_reaction_by_r²SCAN+rVV10_at_250_C": {"equation": "O–H* + Hf(NMe₂)₄ → O–Hf(NMe₂)₃* + HNMe₂", "doubts": ["Some of these results are doubtful; see the notes after them."], "sort": "exchange of its NMe₂ with the face's O–H", "lengths_at_its_top_Å": {"O–H, parting": 1.1, "H–N, forming": 1.5, "Hf–O, forming": 2.56}, "desorption_barrier_of_the_by_product_eV": {"r²SCAN+rVV10": 1.08, "rev-vdW-DF2": 0.94, "optB88-vdW": 1.08, "HSE06-D3(BJ)": 0.92, "ωB97M-V": 1.17, "spread": "0.25 eV (23%)"}, "vibrations": "calculated and estimated", "notes_on_the_results": {"doubts": ["Another proposed path, which might be lower, came to nothing in DFT."]}}, "other_reactions": [{"equation": "Hf(NMe₂)₄ → HfC₈H₂₄N₄(H)*, with what it took from the face in brackets", "no_result": "DFT followed it, but its top, its product or its rate was unsound, so its values are left out. As calculated it wasn't clearly faster than those that are given, though it might be."}, {"equation": "Hf(NMe₂)₄ → Hf(NMe₂)₃* + NMe₂*", "no_result": "DFT followed it, but its top, its product or its rate was unsound, so its values are left out. As calculated it wasn't clearly faster than those that are given, though it might be."}], "notes_on_the_results": {"doubts": ["The face has rearranged under the bound molecule, in that 1 of its Hf–O bonds parted. The binding includes that, and no barrier to it was searched for."]}}}, "inhibitor_on_the_clean_surfaces": {"W(110)": {"cell": "1.48 nm², 84 atoms before the gas, 3×3 k-points and 510 eV", "whole_molecule": {"held_by": "2 bonds between its S and the face's W", "shortest_distances_Å": {"its S to the face's W": 2.42}, "bader_charge_of_the_bound_molecule_e": -0.31, "binding_energy_eV": {"r²SCAN+rVV10": -2.61, "rev-vdW-DF2": -2.27, "optB88-vdW": -2.3, "spread": "0.34 eV (13%)"}, "vibrations": "calculated", "desorption": {"log10_prefactor_per_second_at_250_C": 20.2, "log10_rate_constant_per_second": {"r²SCAN+rVV10": [-10.8, -4.8, -0.8], "rev-vdW-DF2": [-6.7, -1.5, 1.9], "optB88-vdW": [-7.1, -1.8, 1.7], "spread": [4.1, 3.3, 2.7]}}}, "fastest_reaction_by_r²SCAN+rVV10_at_250_C": {"equation": "OctSH → C₈H₁₇S* + H*, by S–H scission", "doubts": ["Some of these results are doubtful; see the notes after them."], "sort": "scission of its S–H bond", "lengths_at_its_top_Å": {"S–H, parting": 1.43}, "bader_charge_of_the_gas's_atoms_at_its_end_e": -1.14, "reaction_energy_eV": {"r²SCAN+rVV10": -4.17, "rev-vdW-DF2": -3.7, "optB88-vdW": -3.72, "spread": "0.47 eV (11%)"}, "vibrations": "calculated", "log10_prefactor_per_second_at_250_C": 12.7, "notes_on_the_results": {"doubts": ["On its path the molecule comes near its periodic image, so the values include that contact."]}}, "other_reactions": [{"equation": "OctSH → C₈H₁₇S* + H*", "doubts": ["Some of these results are doubtful; see the notes after them."], "r²SCAN+rVV10": {"reaction_energy_eV": -4.27}, "notes_on_the_results": {"doubts": ["On its path the molecule comes near its periodic image, so the values include that contact.", "Its reaction energy is that of a lower form of the product, to which no way was calculated."]}}, {"equation": "OctSH → C₈H₁₇S* + H*, by C–H scission", "doubts": ["Some of these results are doubtful; see the notes after them."], "r²SCAN+rVV10": {"reaction_energy_eV": -3.14}, "notes_on_the_results": {"doubts": ["On its path the molecule comes near its periodic image, so the values include that contact."]}}]}, "HfO₂": {"cell": "2.39 nm², 210 atoms before the gas, 1×1 k-points and 540 eV", "whole_molecule": {"held_by": "1 bond between its S and the face's Hf", "shortest_distances_Å": {"its S to the face's Hf": 2.94}, "bader_charge_of_the_bound_molecule_e": 0.03, "binding_energy_eV": {"r²SCAN+rVV10": -1.53, "rev-vdW-DF2": -1.27, "optB88-vdW": -1.67, "HSE06-D3(BJ)": -1.76, "ωB97M-V": -1.65, "spread": "0.49 eV (32%)"}, "vibrations": "calculated", "desorption": {"log10_prefactor_per_second_at_250_C": 19.5, "log10_rate_constant_per_second": {"r²SCAN+rVV10": [2.5, 5.8, 8.0], "rev-vdW-DF2": [5.6, 8.3, 10.1], "optB88-vdW": [0.9, 4.5, 6.9], "HSE06-D3(BJ)": [-0.3, 3.5, 6.1], "ωB97M-V": [1.1, 4.6, 7.0], "spread": [5.9, 4.8, 4.0]}}}, "fastest_reaction_by_r²SCAN+rVV10_at_250_C": {"equation": "OH* + OctSH → C₈H₁₇S* + H₂O", "doubts": ["Some of these results are doubtful; see the notes after them."], "sort": "condensation of its S–H with the face's O–H group", "lengths_at_its_top_Å": {"S–H, parting": 1.59, "H–O, forming": 1.31, "Hf–S, forming": 2.83}, "reaction_energy_with_the_by_product_in_the_gas_eV": {"r²SCAN+rVV10": -0.26, "rev-vdW-DF2": -0.06, "optB88-vdW": -0.33, "HSE06-D3(BJ)": -0.6, "ωB97M-V": -0.36, "spread": "0.54 eV (208%)"}, "desorption_barrier_of_the_by_product_eV": {"r²SCAN+rVV10": 0.95, "rev-vdW-DF2": 0.84, "optB88-vdW": 0.92, "HSE06-D3(BJ)": 0.87, "ωB97M-V": 0.93, "spread": "0.11 eV (12%)"}, "vibrations": "calculated", "log10_prefactor_per_second_at_250_C": 12.2, "notes_on_the_results": {"doubts": ["Its rate has the by-product leave before the product takes its settled form. If the two go together, the reaction may last more readily than its rate says, by up to 1.4 decades in r²SCAN+rVV10 at 250 °C.", "A path with a saddle 0.16 eV lower was passed over, for its poorer product or its other stages."]}}, "other_reactions": [{"equation": "OctSH → C₈H₁₇S* + H*, by S–H scission", "doubts": ["Some of these results are doubtful; see the notes after them."], "r²SCAN+rVV10": {"reaction_energy_eV": -1.16}, "notes_on_the_results": {"doubts": ["At 250 °C its product mostly falls back.", "Its product is only a shoulder just past the saddle, and no settled form of it was found."]}}]}}, "inhibitor_layers": {"W(110)": {"form": "a layer of C₈H₁₇S from OctSH, held by S–W bonds (OctSH → C₈H₁₇S* + ½ H₂)", "molecules_in_the_cell": 9, "molecules_per_nm2": 6.1, "height_Å": 13.2, "bonds_to_the_face": {"S–W": {"for_each_molecule": 3.0, "mean_Å": 2.59}}, "share_of_the_face_hidden_from_above": 0.99, "widest_opening_from_above_Å": 0.2, "widest_opening_with_one_missing_Å": 2.8, "energy_of_adding_the_first_eV": {"r²SCAN+rVV10": -3.28, "rev-vdW-DF2": -2.97, "optB88-vdW": -3.04, "spread": "0.31 eV (9%)"}, "loss_by_heat": {"equation": "C₈H₁₇S* → C₈H₁₇* + S*", "doubts": ["Some of these results are doubtful; see the notes after them."], "reaction_energy_eV": {"r²SCAN+rVV10": 0.29, "rev-vdW-DF2": 0.25, "optB88-vdW": 0.24, "spread": "0.05 eV (17%)"}, "vibrations": "calculated and estimated", "log10_rate_of_crossing_its_top_per_molecule_per_second": {"r²SCAN+rVV10": [5.0, 6.6, 7.6], "rev-vdW-DF2": [6.0, 7.4, 8.3], "optB88-vdW": [6.1, 7.4, 8.3], "spread": [1.1, 0.8, 0.7]}, "notes_on_the_results": {"doubts": ["By r²SCAN+rVV10 at 250 °C its product mostly falls back, so its rate of crossing is an upper limit on its decomposing by this path.", "In C₈H₁₇S* → C₈H₁₇* + S* nothing was followed to the gas. Its products lie where the path ended, which may be far above their lowest places. So the molecule may decompose nearly as fast as it crosses that top."]}}, "loss_by_H₂O": {"equation": "C₈H₁₇S* + H₂O → OctSH + OH*", "doubts": ["Some of these results are doubtful; see the notes after them."], "note": "In r²SCAN+rVV10 its top is crossed far faster than this, and the rate is set by the escape of what leaves.", "reaction_energy_with_the_by_product_adsorbed_eV": {"r²SCAN+rVV10": 0.93, "rev-vdW-DF2": 0.91, "optB88-vdW": 0.82, "spread": "0.11 eV (12%)"}, "reaction_energy_with_the_by_product_in_the_gas_eV": {"r²SCAN+rVV10": 2.23, "rev-vdW-DF2": 2.22, "optB88-vdW": 2.66, "spread": "0.44 eV (20%)"}, "the_same_with_the_product_settled_to_a_lower_form_which_the_rates_do_not_use_eV": {"r²SCAN+rVV10": 2.09, "rev-vdW-DF2": 1.94, "optB88-vdW": 2.37, "spread": "0.43 eV (21%)"}, "vibrations": "calculated", "notes_on_the_results": {"doubts": ["A stretch of its way has no located saddle, and a higher one may lie there.", "This is of H₂O's binding. No bound state of the whole molecule was found."]}}}, "HfO₂": {"height_Å": 8.6, "bonds_to_the_face": {"S–Hf": {"for_each_molecule": 1.6, "mean_Å": 2.61}}, "share_of_the_face_hidden_from_above": 1.0, "widest_opening_from_above_Å": 0.0, "widest_opening_with_one_missing_Å": 0.5, "face's_protons_left_in_the_cell": {"O–H": 3}, "energy_of_adding_the_first_eV": {"r²SCAN+rVV10": -0.59, "rev-vdW-DF2": -0.44, "optB88-vdW": -0.72, "HSE06-D3(BJ)": -0.98, "ωB97M-V": -0.67, "spread": "0.54 eV (92%)"}, "loss_by_heat": {"equation": "C₈H₁₇S* + H* → OctSH", "doubts": ["Some of these results are doubtful; see the notes after them."], "reaction_energy_with_the_by_product_in_the_gas_eV": {"r²SCAN+rVV10": 1.24, "rev-vdW-DF2": 1.11, "optB88-vdW": 1.56, "HSE06-D3(BJ)": 1.23, "ωB97M-V": 1.45, "spread": "0.45 eV (36%)"}, "vibrations": "calculated", "log10_rate_per_molecule_per_second": {"r²SCAN+rVV10": [3.5, 6.7, 8.7], "rev-vdW-DF2": [4.5, 7.5, 9.2], "optB88-vdW": [2.7, 5.5], "HSE06-D3(BJ)": [7.2, 8.8], "ωB97M-V": [0.7, 4.4, 6.9]}, "notes_on_the_results": {"doubts": ["The layer is crowded, in that its weakest molecule gains 0.5 eV less than a lone one in r²SCAN+rVV10. Any one molecule's loss can relieve that, so a fast loss may only thin the layer."]}}, "loss_by_H₂O": {"equation": "C₈H₁₇S* + H₂O → OctSH + OH*", "doubts": ["Some of these results are doubtful; see the notes after them."], "reaction_energy_with_the_by_product_in_the_gas_eV": {"r²SCAN+rVV10": 0.23, "rev-vdW-DF2": 0.32, "optB88-vdW": 0.7, "HSE06-D3(BJ)": 0.38, "ωB97M-V": 0.38, "spread": "0.47 eV (204%)"}, "vibrations": "calculated", "notes_on_the_results": {"doubts": ["The layer is crowded, in that its weakest molecule gains 0.5 eV less than a lone one in r²SCAN+rVV10. Any one molecule's loss can relieve that, so a fast loss may only thin the layer."]}}, "notes_on_the_results": {"doubts": ["At 200 °C, with the inhibitor at 100 Pa and what it gives off at 0.1 Pa, this layer's free energy is about 0.6 eV a cell above that of a layer of 4 molecules, by r²SCAN+rVV10 and a lone molecule's thermal terms. So it would fill only with more of the inhibitor, or less of that gas."]}}}, "precursor_on_a_full_layer": {"W(110)": {"note": "These take the layer as given, though r²SCAN+rVV10 doesn't show it to stay at 150 or 250 or 350 °C.", "cell": "1.48 nm², with 318 atoms in the slab and its layer, 2×2 k-points and a cutoff of 510 eV", "whole_molecule": {"held_by": "no bond or hydrogen bond, going by distances", "shortest_distances_Å": {"its H to an inhibitor's H": 2.2}, "height_of_its_Hf_above_the_undisturbed_layer's_highest_heavy_atom_Å": 4.1, "bader_charge_of_the_bound_molecule_e": 0.01, "binding_energy_eV": {"r²SCAN+rVV10": -0.51, "rev-vdW-DF2": -0.43, "optB88-vdW": -0.7, "spread": "0.27 eV (53%)"}, "vibrations": "estimated", "desorption": {"log10_rate_constant_per_second": {"r²SCAN+rVV10": ["at once", "at once", "at once"], "rev-vdW-DF2": ["at once", "at once", "at once"], "optB88-vdW": [12.1, "at once", "at once"]}}}}, "HfO₂": {"note": "These take the layer as given, though r²SCAN+rVV10 doesn't show it to stay at 150 or 250 or 350 °C.", "cell": "1.19 nm², with 225 atoms in the slab and its layer, 1×1 k-points and a cutoff of 540 eV", "not_searched": ["The clean face's reaction Hf(NMe₂)₄ → Hf(NMe₂)₃* + NMe₂* wasn't searched here."], "whole_molecule": {"held_by": "no bond or hydrogen bond, going by distances", "shortest_distances_Å": {"its Hf to an inhibitor's H": 3.16}, "height_of_its_Hf_above_the_undisturbed_layer's_highest_heavy_atom_Å": 2.3, "bader_charge_of_the_bound_molecule_e": 0.01, "binding_energy_eV": {"r²SCAN+rVV10": -0.67, "rev-vdW-DF2": -0.58, "optB88-vdW": -0.9, "HSE06-D3(BJ)": -0.65, "ωB97M-V": -0.76, "spread": "0.32 eV (48%)"}, "vibrations": "estimated", "desorption": {"log10_rate_constant_per_second": {"r²SCAN+rVV10": [12.5, "at once", "at once"], "rev-vdW-DF2": ["at once", "at once", "at once"], "optB88-vdW": [9.7, 11.5, 12.7], "HSE06-D3(BJ)": [12.7, "at once", "at once"], "ωB97M-V": [11.3, 12.8, "at once"]}}}}}, "precursor_on_a_layer_with_one_molecule_missing": {"W(110)": {"note": "These take the layer as given, though r²SCAN+rVV10 doesn't show it to stay at 150 or 250 or 350 °C.", "cell": "1.48 nm², with 292 atoms in the slab and its layer, 2×2 k-points and a cutoff of 510 eV", "whole_molecule": {"held_by": "no bond or hydrogen bond, going by distances", "shortest_distances_Å": {"its Hf to an inhibitor's H": 3.36}, "height_of_its_Hf_above_the_undisturbed_layer's_highest_heavy_atom_Å": 3.5, "bader_charge_of_the_bound_molecule_e": 0.01, "binding_energy_eV": {"r²SCAN+rVV10": -0.57, "rev-vdW-DF2": -0.52, "optB88-vdW": -0.8, "spread": "0.28 eV (49%)"}, "vibrations": "estimated", "desorption": {"log10_rate_constant_per_second": {"r²SCAN+rVV10": ["at once", "at once", "at once"], "rev-vdW-DF2": ["at once", "at once", "at once"], "optB88-vdW": [10.9, 12.5, "at once"]}}}}, "HfO₂": {"note": "These take the layer as given, though r²SCAN+rVV10 doesn't show it to stay at 150 or 250 or 350 °C.", "cell": "1.19 nm², with 201 atoms in the slab and its layer, 1×1 k-points and a cutoff of 540 eV", "not_searched": ["The clean face's reaction Hf(NMe₂)₄ → Hf(NMe₂)₃* + NMe₂* wasn't searched here."], "whole_molecule": {"held_by": "no bond or hydrogen bond, going by distances", "shortest_distances_Å": {"its H to an inhibitor's H": 2.21}, "height_of_its_Hf_above_the_undisturbed_layer's_highest_heavy_atom_Å": 0.8, "bader_charge_of_the_bound_molecule_e": 0.02, "binding_energy_eV": {"r²SCAN+rVV10": -0.73, "rev-vdW-DF2": -0.7, "optB88-vdW": -1.07, "HSE06-D3(BJ)": -0.77, "ωB97M-V": -0.81, "spread": "0.37 eV (51%)"}, "vibrations": "estimated", "desorption": {"log10_rate_constant_per_second": {"r²SCAN+rVV10": [11.8, "at once", "at once"], "rev-vdW-DF2": [12.1, "at once", "at once"], "optB88-vdW": [7.7, 9.9, 11.4], "HSE06-D3(BJ)": [11.3, 12.8, "at once"], "ωB97M-V": [10.8, 12.4, "at once"], "spread": [4.4, null, null]}}}, "other_reactions": [{"equation": "O–H* + Hf(NMe₂)₄ → O–Hf(NMe₂)₃* + HNMe₂", "doubts": ["Some of these results are doubtful; see the notes after them."], "r²SCAN+rVV10": {"reaction_energy_with_the_by_product_in_the_gas_eV": 0.61}, "notes_on_the_results": {"doubts": ["The search drew one of the face's own O atoms 2.2 Å up in the products, and the energies include that. No barrier to that was calculated.", "Other bonds changed too, or an inhibitor was pushed up, and the energies include that."]}}]}}, "comparison": {"about": "These are calculated steps on ideal slabs, and no forecast of whether or where a film grows, even where the methods agree. A rule that we built on such steps called 22 of 50 published cases of selective deposition rightly (44%), where always saying “no selectivity” gets 25. What follows comes from the same states as the rates above. The precursor's uptake is how often an empty site gains it for at least a second. Where the bound molecule stays that long, every collision is assumed to count, less any that a calculated saddle before that state turns back. Otherwise it's the collisions times the chance of its likeliest reaction that leaves its central atom there. It has a range where a product can fall back or carry that atom off, or where the whole molecule, if it ignored its neighbours, would fill most sites but leaves within a second, as the further step that uses that state up takes a second or no time. Where r²SCAN+rVV10 has a by-product leave within that second, its calculated exit is the further step, and gives no range. By our own criterion the inhibitor stays where a lone molecule takes the layer's form within 100 s at 100 Pa, and then can't return to the gas within a second. A form that loses an H to a metal, or an acidic one to a bare metallic nitride's N or a metal's adsorbed O (whose hop to the metal is assumed), stays instead unless it's over 0.2 eV uphill in free energy, with that H adsorbed or gone as H₂ at 0.1 Pa, and always where we lack the H's energy. The layer is then taken to be complete, unless heat removes one of its molecules, or takes one over the top of a scission on a metal (other than a β hydrogen's), within a second, which may only thin it, and the precursor then has no rate. Nor has it where a form that wouldn't last crosses such a top, or loses one of two fragments other than H, sooner than it returns to the gas. Otherwise, where no form stays the surface is taken to be clean, though a few molecules may still break there, and where only another form does, whose layer wasn't calculated, the precursor has no rate. A layer is full by our own cut-off on what a further molecule gains, and a missing molecule's site is as it was before the inhibitor came. Further bonds, cross-links and reactions of a molecule's leftover ligands are left out, and only a few sorts of loss were searched. A form that has given off a by-product is assumed not to return, though on a hydroxylated oxide it might, by taking a neighbouring OH's proton.", "the_inhibitor's_fate": {"W(110)": {"r²SCAN+rVV10": ["thins or decomposes", "thins or decomposes", "thins or decomposes"], "rev-vdW-DF2": ["thins or decomposes", "thins or decomposes", "thins or decomposes"], "optB88-vdW": ["thins or decomposes", "thins or decomposes", "thins or decomposes"]}, "HfO₂": {"r²SCAN+rVV10": ["thins or decomposes", "thins or decomposes", "thins or decomposes"], "rev-vdW-DF2": ["thins or decomposes", "thins or decomposes", "thins or decomposes"], "HSE06-D3(BJ)": ["thins or decomposes", "thins or decomposes", "thins or decomposes"], "ωB97M-V": ["thins or decomposes", "thins or decomposes", "thins or decomposes"]}}, "log10_of_the_precursor's_uptake_on_W(110)_over_that_on_HfO₂": {"without the inhibitor": {"r²SCAN+rVV10": [0.0, 0.0, 0.0], "rev-vdW-DF2": [0.0, 0.0, 0.2], "optB88-vdW": [0.0, 0.0, 0.0], "spread": [0.0, 0.0, 0.2]}}, "at_250_C": {"the inhibitor": "By r²SCAN+rVV10, on W(110) the inhibitor thins or decomposes, and on HfO₂ it thins or decomposes. On W(110) heat breaks up a better-held molecule of the layer in very roughly 10^-7 s (C₈H₁₇S* → C₈H₁₇* + S*, +0.3 eV), though its fragments may rejoin. What that leaves can differ from the calculated gap. On HfO₂ heat removes a better-held molecule of the layer in about 10^-7 s (C₈H₁₇S* + H* → OctSH, +1.2 eV). What that leaves can differ from the calculated gap. On HfO₂ H₂O removes a better-held molecule of the layer in about 10^-4 s (C₈H₁₇S* + H₂O → OctSH + OH*, +0.2 eV), which may only thin it, as it's crowded. What that leaves can differ from the calculated gap.", "without the inhibitor": "By r²SCAN+rVV10, on W(110) the precursor binds by 4.0 eV and stays, and is assumed to be taken up at every collision, which is an upper limit, as any barrier on its way in is left out. On HfO₂ the precursor is taken up by reacting (O–H* + Hf(NMe₂)₄ → O–Hf(NMe₂)₃* + HNMe₂), at about 10^4 s⁻¹. Its calculated uptake is within tenfold on the two by all 3 methods. It's over 1 s⁻¹ on both by all 3 methods."}}, "run_times": {"about": "Measured hours of all the calculations that this pair draws on, most of which other records share. A card is a GPU.", "programs": ["dft", "dft", "PET-MAD-S 1.6.0", "dft-python", "simple-dftd3 1.7"], "r²SCAN+rVV10": {"core_hours": 3581.91}, "rev-vdW-DF2": {"core_hours": 405.58}, "optB88-vdW": {"core_hours": 434.65}, "HSE06-D3(BJ)": {"core_hours": 295.14, "card_hours": 0.08}, "ωB97M-V": {"core_hours": 1312.87, "card_hours": 0.19}, "searches, and other runs": {"core_hours": 2091.45, "card_hours": 0.37}}}